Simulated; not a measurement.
{"formula": "BaScPt2Ga2", "space_group": "P-3m1", "property": "optical response and colour of a metal", "method": {"name": "r²SCAN", "program": "dft", "known_error": "In our tests on 21 metals, its reflectance near 633 nm missed the measured one by 4 percentage points in the median, but by 19 to 28 in copper, TiN and AuAl₂, and in an earlier test by 38 in VN."}, "notes": ["The spectrum is that of independent particles, without local fields or spin–orbit coupling. The free electrons' damping isn't calculated, but taken as 0.1 eV. The transitions between bands are smeared by 0.1 eV, and their lifetimes, which would smooth peaks and dips, are left out.", "A reflectance is a flat surface's at normal incidence, and the colour is that of its mirror reflection in daylight. They and ε are means over polarisations. The film is free-standing and has that mean ε, and the sunlight is AM1.5G. The sphere is far smaller than the wavelength, and a value for a range is a mean over photon energy. The dip is the lowest clear local minimum from 390 to 750 nm, and its place is only rough.", "The lowest plasmon is taken as the first energy at which ε₁ rises through zero with an ε₂ under 2, or under 5 if that zero is sharp. The strongest peak of energy loss can lie far higher. Over 8 eV ε₁ often grazes zero, so the plasmon can be many eV wide, and another zero could have counted. Its energy hasn't been tested against measurement."], "structure": {"cell": {"a": 4.428, "c": 7.741}, "sites": [["Ba", "1a", 0, 0, 0], ["Sc", "1b", 0, 0, 0.5], ["Pt", "2d", "1/3", "2/3", 0.3218], ["Ga", "2d", "1/3", "2/3", 0.6821]], "relaxed_in": "r²SCAN", "starting_structure": "a calculated one from the Alexandria database"}, "values": {"unscreened_plasma_energy_of_free_electrons_eV": 4.05, "least_unscreened_plasma_energy_over_polarisations_eV": 2.07, "polarisation_of_plasmon_and_onset": "across c", "lowest_plasmon_eV": 11.63, "interband_onset_eV": null, "reflectance_percent": {"450 nm": 46, "550 nm": 49, "633 nm": 62, "650 nm": 61}, "permittivity_at_633_nm": {"ε1": -1.6, "ε2": 12}, "dip_in_reflectance": {"wavelength_nm": 520, "reflectance_percent": 44}, "interband_ε2": {"0.5 eV": 65, "0.75 eV": 30, "1 eV": 21, "1.25 eV": 14, "1.5 eV": 15, "2 eV": 12, "3 eV": 13, "5 eV": 7.2}, "plasmonic_quality_−ε1/ε2_at_633_nm": 0.14, "colour_CIELAB": {"L*": 77, "a*": 10, "b*": 5, "C*": 11}, "sunlight_absorbed_by_an_opaque_piece_percent": 43, "daylight_through_a_10_nm_film_percent": 38, "width_of_hyperbolic_range_eV": 0.22, "absorption_of_a_small_sphere_in_water_um2_per_um3": {"400 to 700 nm": 21, "700 to 1350 nm": 5.2}, "mean_interband_ε2_from_800_to_2500_nm": 24}, "ground_state": {"method": "r²SCAN", "program": "dft", "energy_above_hull_meV_per_atom": 9, "magnetic_order": "none"}, "notes_on_the_results": {"notes": ["The free electrons' plasma energy is 4.05 eV (4.7 across c and 2.1 along c). The plasmon is given for light polarised across c, where the crystal conducts best. That polarisation's ε₁ first rises through zero at 3.46 eV, but with an ε₂ of 4.8 that is too damped to count as a plasmon. With such a loss a zero counts only if its width is under a fifth of its energy, and this one's width is 1.23 eV. The lowest zero that is sharp, or has little loss, is the plasmon at 11.63 eV. By axis, the lowest plasmons are: none under 8 eV (a zero at 3.46 eV is too damped) across c and 6.68 eV (a zero at 0.73 eV is too damped) along c.", "Up to 8 eV, the mean ε₂ of the transitions between bands has local peaks of 14 at 2.9 eV and 7.8 at 4.2 eV. For light polarised across c, the ε₂ of the transitions between bands is already over 1 at 0.3 eV, the lowest energy that is looked at, so no onset is given. A clear window, in which it stays under 1 just above the plasmon, is looked for only where the plasmon lies under 5 eV.", "At 633 nm, by axis, ε is −11 + 10i across c and 17 + 15i along c. Depending on the polarisation, it reflects 70% across c and 46% along c, a contrast of 24 points.", "Between 0.5 and 5 eV, a small sphere of it in water absorbs with its most prominent peak at 3.28 eV, where its cross-section for each volume is 54 μm² per μm³ and ε is −2.0 + 4.9i for the polarisation that absorbs most. The sphere's plasmon needs ε₁ near −3.5 and a small ε₂.", "From 1.04 eV to 1.26 eV the crystal is hyperbolic: ε₁ is negative for one polarisation and positive for another, and in both larger in size than ε₂. The loss matters least at 1.08 eV, where ε is −29 + 24i across c and 8.5 + 7.0i along c. Its lower end is set by the positive ε₁, and just beyond it ε is 7.1 + 7.3i along c. Its upper end is set by the negative ε₁, and just beyond it ε is −17 + 17i across c."]}, "run_times": {"this_property": ["r²SCAN single point with independent-particle optics (6 atoms, 576 k-points, 101 bands, k·p interpolation between the k-points): 74 s on 4 vCPUs (AMD EPYC)."]}}